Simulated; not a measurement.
{"formula": "Mg14InGa", "space_group": "P4/mmm", "property": "relaxed structure and formation energy", "method": {"name": "r²SCAN", "program": "dft", "known_error": "On alloys and other crystals with few anions or none in our tests, it missed measured formation enthalpies by 0.05 eV per atom and volumes by 1.5% on average. Its competing phases and elements may have used any of our builds. Put on one zero, their energies agreed within 0.13 meV per atom in nine of ten, but about one magnetic run in fifty ended in another state."}, "notes": ["A learned potential took the relaxation's first steps, and DFT finished it. No distortion of lower symmetry was looked for, except any that an order of spins or orbitals brings, so the crystal may be unstable against one.", "The hull is built from a list of measured and predicted phases of these elements, in the same method. Most of those were relaxed by a learned potential and then loosely by DFT, which in a few left the potential's cell as it was.", "The states at the Fermi level are averaged over about 0.1 eV.", "A label such as Mg1 counts that element's sites, in the structure's order.", "The formation energy is relative to hcp Mg, tetragonal In and α-Ga."], "values": {"formation_energy_eV_per_atom": -0.033, "energy_above_hull_meV_per_atom": 26, "cohesive_energy_eV_per_atom": 1.86, "band_gap_eV": 0.0, "states_at_fermi_level_per_eV_per_atom": 0.4, "unenhanced_sommerfeld_coefficient_mJ_per_K2_per_mol_of_atoms": 0.95, "density_g_per_cm3": 2.48, "volume_Å3_per_atom": 21.95, "magnetic_order": "none", "dimensions_of_bonding": 3, "is_polar": false, "nearest_neighbours_Å": {"Mg–Ga": 3.07, "Mg–Mg": 3.09, "Mg–In": 3.11}, "neighbours": {"Mg1 and Mg4": "12 Mg at 3.14 to 3.22 Å [cuboctahedron]", "Mg2": "12 Mg (4 at 3.14 and 8 at 3.17 Å) [cuboctahedron]", "Mg3": "8 Mg at 3.09 Å, 2 In at 3.14 Å and 2 Ga at 3.14 Å [cuboctahedron]", "Mg5": "1 Ga at 3.07 Å, 10 Mg at 3.09 to 3.22 Å and 1 In at 3.11 Å [cuboctahedron]", "In": "12 Mg (8 at 3.11 and 4 at 3.14 Å) [cuboctahedron]", "Ga": "12 Mg (8 at 3.07 and 4 at 3.14 Å) [cuboctahedron]"}, "lowest_mixture_of_other_formulas": [{"formula": "Mg", "share_of_atoms": 0.531}, {"formula": "Mg3In", "space_group": "Pm-3m", "share_of_atoms": 0.25, "formation_energy_eV_per_atom": -0.111, "structure_is_from": "the Materials Project"}, {"formula": "Mg5Ga2", "space_group": "Ibam", "share_of_atoms": 0.219, "formation_energy_eV_per_atom": -0.142, "structure_is_from": "the Materials Project"}], "energy_above_that_mixture_meV_per_atom": 26}, "structure": {"cell": {"a": 6.288, "c": 8.883}, "sites": [["Mg", "1a", 0, 0, 0], ["Mg", "1c", 0.5, 0.5, 0], ["Mg", "2e", 0, 0.5, 0.5], ["Mg", "2f", 0, 0.5, 0], ["Mg", "8r", 0.2534, 0.2534, 0.2582], ["In", "1b", 0, 0, 0.5], ["Ga", "1d", 0.5, 0.5, 0.5]], "relaxed_in": "r²SCAN", "before_relaxation": {"source": "a calculated one from the Alexandria database", "space_group": "P4/mmm", "cell": {"a": 6.379, "c": 8.833}, "sites": [["Mg", "1a", 0, 0, 0], ["Mg", "1c", 0.5, 0.5, 0], ["Mg", "2e", 0, 0.5, 0.5], ["Mg", "2f", 0, 0.5, 0], ["Mg", "8r", 0.2531, 0.2531, 0.2563], ["In", "1b", 0, 0, 0.5], ["Ga", "1d", 0.5, 0.5, 0.5]]}}, "notes_on_the_results": {"notes": ["Another structure of this formula, one built by analogy in space group P-6m2, lies 2 meV per atom below the crystal, which counts as a tie, and has nearly the same volume.", "No moments survive from a start with parallel spins."]}, "run_times": {"relaxation_and_ground_state": ["The learned potential PET-MAD, first guess at the structure, which DFT may not use (16 atoms): 17 s on 4 vCPUs (AMD EPYC).", "r²SCAN single point, 3 runs (16 atoms): from 13 s (96 k-points, light settings) to 26 s (96 k-points, spin-polarised, light settings) on 4 vCPUs (Intel Xeon), summing to 57 s.", "r²SCAN single point (16 atoms, 640 k-points): 9 s on 16 vCPUs (AMD EPYC).", "r²SCAN relaxation (16 atoms, 108 k-points, 6 steps): 7 s on 16 vCPUs (AMD EPYC).", "r²SCAN single point with band energies (16 atoms, 150 k-points, bands at 72 k-points): 17 s on 16 vCPUs (Intel Xeon).", "Together these used 14 vCPU-minutes."]}}